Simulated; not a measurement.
{"formula": "Co2CrAl", "space_group": "Fm-3m", "property": "Bader charges", "method": {"name": "r²SCAN, with Bader's analysis of the density", "program": "our DFT code", "known_error": "In our tests on over 100 crystals, our DFT code's and VASP's mean charges of an element differed by 0.01 e in the median, and by about 0.3 e at most, in perchlorates, where our DFT code's match a calculation with all the electrons."}, "notes": ["A Bader charge is not an oxidation state: in a salt it's usually smaller, and in an alloy it also counts how the atoms share the space.", "Our own script averages the atoms' charges, and gives any maximum of the density on a bond between two like atoms of a non-metal or metalloid to those atoms.", "Electrons between the atoms, as in an electride, count as an atom's unless the density has a maximum there.", "The remaining notes are on the crystal's structure and ground state.", "r²SCAN puts the magnetic metals Cr, Fe and Co too low in energy beside many of their compounds, so one that has been made can seem unstable, most of all where that element is among its competing phases.", "r²SCAN can give a metal moments that are too large, or that the real one lacks, and can choose the wrong order."], "values": {"mean_charges_e": {"Co": -1.3, "Cr": 0.65, "Al": 1.95}, "mean_basin_volumes_Å3": {"Co": 15.0, "Cr": 10.2, "Al": 5.2}}, "structure": {"cell": {"a": 5.665}, "sites": [["Co", "8c", 0.25, 0.25, 0.25], ["Cr", "4a", 0, 0, 0], ["Al", "4b", 0.5, 0.5, 0.5]], "relaxed_in": "r²SCAN", "starting_structure": "a calculated one from the Materials Project"}, "ground_state": {"method": "r²SCAN", "program": "our DFT code", "energy_above_hull_meV_per_atom": 73, "magnetic_order": "ferromagnetic"}, "run_times": {"this_property": ["Our DFT code, r²SCAN single point with Bader charges (4 atoms, 6,912 k-points, spin-polarised): 95 s on 4 vCPUs (Intel Xeon)."]}}